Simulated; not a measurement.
{"formula": "Rh3Ga2Al2", "space_group": "R-3m", "property": "relaxed structure and formation energy", "method": {"name": "r²SCAN", "program": "dft", "known_error": "On alloys and other crystals with few anions or none in our tests, it missed measured formation enthalpies by 0.05 eV per atom and volumes by 1.5% on average. Its competing phases and elements may have used any of our builds. Put on one zero, their energies agreed within 0.13 meV per atom in nine of ten, but about one magnetic run in fifty ended in another state."}, "notes": ["A learned potential took the relaxation's first steps, and DFT finished it. No distortion of lower symmetry was looked for, except any that an order of spins or orbitals brings, so the crystal may be unstable against one.", "The hull is built from a list of measured and predicted phases of these elements, in the same method. Most of those were relaxed by a learned potential and then loosely by DFT, which in a few left the potential's cell as it was.", "In our tests the cohesive energies of 22 transition metals missed by 0.4 eV per atom on average, and a compound carries its elements' errors in proportion.", "The states at the Fermi level are averaged over about 0.1 eV.", "A label such as Rh1 counts that element's sites, in the structure's order.", "The formation energy is relative to fcc Rh, α-Ga and fcc Al.", "Our list of phases has no other structure of this formula, so none was compared."], "values": {"formation_energy_eV_per_atom": -0.828, "energy_above_hull_meV_per_atom": 87, "cohesive_energy_eV_per_atom": 5.0, "band_gap_eV": 0.0, "states_at_fermi_level_per_eV_per_atom": 0.49, "unenhanced_sommerfeld_coefficient_mJ_per_K2_per_mol_of_atoms": 1.16, "density_g_per_cm3": 8.11, "volume_Å3_per_atom": 14.69, "magnetic_order": "none", "dimensions_of_bonding": 3, "is_polar": false, "nearest_neighbours_Å": {"Rh–Al": 2.52, "Rh–Ga": 2.52}, "neighbours": {"Rh1": "6 Al at 2.59 Å, 2 Ga at 2.62 Å and 6 Rh at 2.92 Å", "Rh2": "4 Al (3 at 2.52 and 1 at 2.58 Å), 4 Ga (1 at 2.52 and 3 at 2.60 Å) and 3 Rh at 2.92 Å", "Ga": "5 Rh (1 at 2.52, 3 at 2.60 and 1 at 2.62 Å), 3 Ga at 2.87 Å and 3 Al at 2.94 Å", "Al": "7 Rh (3 at 2.52, 1 at 2.58 and 3 at 2.59 Å) and 3 Ga at 2.94 Å"}, "shortest_distances_of_other_pairs_Å": {"Al–Al": 3.06}, "lowest_mixture_of_other_formulas": [{"formula": "RhAl", "space_group": "Pm-3m", "share_of_atoms": 0.571, "formation_energy_eV_per_atom": -1.167, "structure_is_from": "the Materials Project"}, {"formula": "RhGa2", "space_group": "Pnma", "share_of_atoms": 0.429, "formation_energy_eV_per_atom": -0.578, "structure_is_from": "OQMD"}], "energy_above_that_mixture_meV_per_atom": 87}, "structure": {"cell": {"a": 4.183, "c": 20.348}, "sites": [["Rh", "3a", 0, 0, 0], ["Rh", "6c", 0, 0, 0.2525], ["Ga", "6c", 0, 0, 0.1288], ["Al", "6c", 0, 0, 0.3794]], "relaxed_in": "r²SCAN", "before_relaxation": {"source": "a calculated one from the Alexandria database", "space_group": "R-3m", "cell": {"a": 4.216, "c": 20.596}, "sites": [["Rh", "3a", 0, 0, 0], ["Rh", "6c", 0, 0, 0.2526], ["Ga", "6c", 0, 0, 0.129], ["Al", "6c", 0, 0, 0.3793]]}}, "notes_on_the_results": {"notes": ["No lower state came from starting with parallel spins."]}, "run_times": {"relaxation_and_ground_state": ["The learned potential PET-MAD, first guess at the structure, which DFT may not use (7 atoms): 12 s on 4 vCPUs (AMD EPYC).", "r²SCAN single point, 5 runs (7 atoms): from 7 s (338 k-points, light settings) to 14 s (864 k-points) on 4 vCPUs (Intel Xeon), summing to 55 s.", "r²SCAN relaxation (7 atoms, 392 k-points, 7 steps): 18 s on 4 vCPUs (Intel Xeon).", "r²SCAN single point with band energies (7 atoms, 500 k-points, bands at 213 k-points): 16 s on 4 vCPUs (Intel Xeon).", "Together these used 6.7 vCPU-minutes."]}}